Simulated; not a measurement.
{"film": "amorphous InGaZnO₄ (cooled at 270 K/ps)", "defect": "an oxygen vacancy", "method": "Plane-wave PAW DFT in VASP 6.6.1, with the potentials In_d, Ga_d_GW, Zn, O and H, at 450 eV, in a periodic amorphous cell of about 72 metal atoms, made self-consistent at the one k-point (¼, ¼, ¼). Each run begins with a rough one in PBEsol, which in a charged cell gives a BRMIX warning, as it starts from neutral atoms. Every run is a single point at a structure that r²SCAN relaxed in our DFT code, in a cell that a learned potential had quenched. A defect's structure is a minimum from a search about one site. It needn't be the lowest there, nor its charge the stable one. The cell has one defect for about 100 O, and a uniform background cancels any charge. Its O are matched to the perfect film's by the least movement, which also names any vacant site, and a distance from the defect is from the nearest of that site and its H. r²SCAN and LAK are meta-GGAs, and HSE06 is a screened hybrid. A shift is a core electron's binding energy, as XPS sees it, less its element's mean in the perfect cell. An initial-state shift has no hole, and is that of the depth of r²SCAN's 1s level, for the metals too. A shift with the hole comes from the cost in total energy of taking an electron from one atom's O 1s, In 3d, Ga 2p or Zn 2p shell and out of the cell, while the valence electrons relax, without spin, and the atoms and the other core electrons are held. That cost less the 1s level's depth is set against its mean over eight O, or two atoms of that metal, drawn at random from the perfect cell, and the difference is added to the initial-state shift. A defect's cell is aligned with the perfect one on the levels of the half of the atoms that lie furthest from the defect. The atoms described are any hydroxyl's O, the nearest metal to any H on metal and, where electrons are trapped, the nearby metal or pair of metals whose spheres gain most s electrons in r²SCAN. Beside an H, those must also match the metals that hold the electrons in our DFT code. If that leaves no O or no metal, the most changed one is added, which is that within 4 Å whose 1s level the defect moves most, up or down. In, Ga and Zn count as bonded to O within 2.65, 2.35 and 2.5 Å, and to H within 2.45, 2.2 and 2.25, and H to O within 1.3.", "film's_making": "The film is modelled by 8 cubic, periodic and stoichiometric cells of 168 atoms, with no surface and no hydrogen of their own. A learned potential cooled each from a melt, at 270 K/ps from 1,900 to 700 K, at no pressure. r²SCAN relaxed the cells to zero pressure, though a cube keeps a shear stress of about 1 GPa, and aged them: it put a vacancy (neutral, and +2) or a proton at each O, or a hydride beside each metal atom, relaxed, undid that and relaxed again, and kept any form that was over 0.04 eV lower with no O–O or metal–metal bond. A wider search can still find lower ones. A sputtered or ALD film isn't made so, and its structure may differ.", "known_errors": "An initial-state shift can have the wrong sign beside a defect: in our first 450 or so defects, r²SCAN's hole added 0.4 to 1.0 eV at a hydroxyl, and took 0.3 to 1.0 eV from a metal with trapped electrons, 0.2 ± 0.1 from a hydride's metal and 0.1 ± 0.2 from an O beside a vacancy. Beside a charged defect that was alone, with no free carriers, the shifts would be roughly 0.2 eV higher for each positive charge and lower for each negative one, which can be 100% of them, and that isn't added. The few drawn atoms leave the zero of the shifts with a hole unsure by about 0.04 eV, or 8% of a shift of 0.5 eV. In five defects' cells, a cutoff of 600 eV or four k-points moved r²SCAN's shifts by at most 0.01 eV, or 2% of their mean size. Between gases, such shifts were within about 5% of those of PySCF with all electrons, though each metal had only two or three gases. No larger cell was tried, and no second code has repeated a film.", "lab_check": "Against hydroxyls' measured O 1s shifts in eight crystalline hydroxides and oxyhydroxides, r²SCAN's were 14% (0.16 eV) off on average, mostly too small, which passes our bar of 25%. LAK's and HSE06's were 12% off. In amorphous InGaZnO₄, ZnGa₂O₄ and ZnAl₂O₄, seven separations of O 1s from a metal's line, less the same in that metal's own oxide, were 92% (0.23 eV) off in r²SCAN, which misses that bar, though the sources themselves scatter by 0.1 to 0.3 eV. The shifts of metal–metal bonds in GaSe and InSe had the right sign and were 33% too small, but are too few for a test. No shift at a vacancy or a hydride was checked.", "series": "XPS shifts: oxygen vacancies in amorphous InGaZnO₄ (cooled at 270 K/ps)", "cell": {"name": "cell 8, site 125", "atoms_with_no_defect": "In24 Ga24 Zn24 O96", "side_Å": 12.96, "film's_density_g/cm³": 5.75}, "charge": "0", "metals_about_the_vacant_site_in_the_perfect_film": "InZn3", "atoms_within_4_Å_of_the_defect_or_described_below,_by_their_numbers_in_this_cell,_xyz_in_Å": "the vacant site: 0.00 0.00 0.00; In 20: 0.71 -1.19 0.33; Zn 68: -0.07 1.20 1.24; Zn 52: -1.96 -0.74 -0.44; Zn 70: 1.64 1.07 -1.30; O 142: -0.83 -2.16 -1.06; O 160: 2.30 -0.73 -0.95; O 84: -0.23 2.05 -1.75; O 158: -1.44 0.65 2.74; O 163: 1.76 2.75 -0.40; O 164: -0.50 3.06 1.12; O 123: -2.98 0.67 -1.32; O 101: 1.70 -2.54 1.47; O 134: -3.11 -1.42 0.92; O 147: 1.12 1.72 3.00; Ga 45: 0.04 3.62 -0.59; Ga 37: -1.74 1.72 -2.77; Ga 27: -2.53 -0.90 2.56; O 72: 2.13 0.88 -3.17", "atoms": [{"line": "O 1s of atom 160", "is": "the most changed O within 4 Å", "neighbours_(and_how_many_O_each_metal_has)": "Ga at 1.82 Å (4 O), Zn at 1.95 Å (4 O), In at 2.09 Å (3 O)", "from_the_defect_Å": 2.6, "in_the_perfect_film": "Ga at 1.79 Å (4 O), Zn at 2.01 Å (5 O), In at 2.06 Å (6 O)", "moved_from_there_Å": 0.29, "initial-state_shift_in_r²SCAN_eV": 0.22, "of_which_the_change_from_the_perfect_film_eV": 0.5, "shift_with_the_hole_eV": {"r²SCAN": 0.34, "LAK": 0.34, "HSE06": 0.32}}, {"line": "In 3d of atom 20", "is": "a metal with a share of the trapped electrons", "neighbours": "O at 2.02, 2.09 and 2.29 Å; nearest metal Zn at 2.68 Å", "from_the_defect_Å": 1.43, "in_the_perfect_film": "O at 2.06, 2.07, 2.16, 2.17, 2.50 and 2.52 Å; nearest metal Zn at 3.00 Å", "moved_from_there_Å": 1.05, "s_electrons_gained_in_r²SCAN": 0.15, "initial-state_shift_in_r²SCAN_eV": 0.75, "of_which_the_change_from_the_perfect_film_eV": 0.65, "shift_with_the_hole_eV": {"r²SCAN": 0.35, "LAK": 0.3, "HSE06": 0.37}}, {"line": "Zn 2p of atom 68", "is": "a metal with a share of the trapped electrons", "neighbours": "O at 1.92, 2.10 and 2.19 Å; nearest metal In at 2.68 Å", "from_the_defect_Å": 1.73, "in_the_perfect_film": "O at 1.89, 1.91, 2.10 and 2.11 Å; nearest metal Ga at 2.79 Å", "moved_from_there_Å": 0.21, "s_electrons_gained_in_r²SCAN": 0.05, "initial-state_shift_in_r²SCAN_eV": 1.32, "of_which_the_change_from_the_perfect_film_eV": 1.06, "shift_with_the_hole_eV": {"r²SCAN": 0.67, "LAK": 0.67, "HSE06": 0.69}}], "other_atoms_within_4_Å": {"columns": "the atom (and its neighbours), its distance from the defect in Å, its initial-state shift in r²SCAN, and the change in that from the perfect film, in eV", "rows": ["Zn 52 (3 O, was 4 O) 2.14 1.35 1.13", "Zn 70 (4 O, was 5 O) 2.35 0.41 0.79", "O 142 (InZn3) 2.55 0.71 0.48", "O 84 (Ga2Zn2) 2.70 0.22 0.36", "O 158 (Ga2Zn) 3.16 0.74 0.17", "O 163 (Ga2Zn) 3.29 -0.18 0.20", "O 164 (GaZn2) 3.30 -0.02 0.12", "O 123 (Ga3Zn) 3.33 1.23 0.33", "O 101 (In2Zn) 3.39 0.04 0.37", "O 134 (Ga2Zn) 3.53 0.56 0.34", "O 147 (InGaZn2) 3.63 0.92 0.06", "Ga 45 (5 O) 3.66 -0.15 0.14", "Ga 37 (5 O) 3.70 0.04 0.18", "Ga 27 (4 O) 3.71 0.33 0.20", "O 72 (InZn3) 3.92 -0.16 0.17"]}, "initial-state_shifts_in_r²SCAN_of_the_cell's_95_O": {"mean_change_from_the_perfect_film_of_the_11_within_4_Å_eV": 0.28, "greatest_eV": {"here": 1.23, "at_the_same_sites_in_the_perfect_film": 0.92}, "number_over_+0.8_eV": {"here": 5, "at_the_same_sites_in_the_perfect_film": 5}}, "mean_seconds_for_one_hole_on_16_vCPUs,_with_the_last_two_starting_from_r²SCAN's_orbitals": {"the start in PBEsol": 402, "r²SCAN": 583, "LAK": 672, "HSE06": 3195}, "run_times": ["r²SCAN ground state, with core levels and field gradients, in VASP, 2 runs (167 to 168 atoms): 703 to 765 s each on 16 vCPUs (AMD EPYC, Intel Xeon).", "single points with a core hole in r²SCAN, then LAK, then HSE06, in VASP, 3 runs (167 atoms): 3,991 to 5,328 s each on 16 vCPUs (AMD EPYC).", "LAK ground state, with core levels and field gradients, in VASP (167 atoms): 1,043 s on 16 vCPUs (AMD EPYC).", "HSE06 ground state, with core levels and field gradients, in VASP (167 atoms): 3,035 s on 16 vCPUs (Intel Xeon)."]}